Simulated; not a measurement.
{"formula": "Ti2VO5", "space_group": "C2/c", "property": "lattice thermal conductivity", "of": {"temperature_K": 600}, "method": {"name": "the phonons' Boltzmann equation with three-phonon, four-phonon and isotope scattering but none by spins, and wave-like tunnelling between branches, on forces from r²SCAN+U", "program": "The DFT code, phono3py 4.13 and FourPhonon 1.3, with our own scripts for the force constants", "known_error": "Our test against measurement left out runs that failed such a check."}, "notes": ["The crystal is taken as perfectly ordered, and any mixing of its elements on one kind of site, as in a solid solution, would usually lower the conductivity, and greatly if their masses differ widely.", "An element's sites are numbered in the order in which the structure lists them.", "Wavevectors q are in the reciprocal axes of the conventional cell.", "The remaining notes are on the crystal's structure and ground state.", "In our tests on oxides, the gap in r²SCAN with a U missed measured ones by 0.5 eV on average, and was about as often too wide as too narrow.", "r²SCAN+U can choose the wrong magnetic order, or give one to a crystal that really has none."], "caution": "Some of these results are doubtful; see the notes after them.", "structure": {"cell": {"a": 10.082, "b": 5.119, "c": 7.095, "beta": 110.76}, "sites": [["Ti", "8f", 0.1321, 0.4853, 0.2159], ["V", "4a", 0, 0, 0], ["O", "4e", 0, 0.2132, 0.25], ["O", "8f", 0.0845, 0.3533, 0.9427], ["O", "8f", 0.1953, 0.1714, 0.6639]], "relaxed_in": "r²SCAN+U (U = 1.4 eV on Ti and 1 eV on V)", "starting_structure": "a calculated one from the Open Quantum Materials Database"}, "values": {"conductivity_W_per_m_K": null}, "ground_state": {"method": "r²SCAN+U", "program": "dft", "energy_above_hull_meV_per_atom": 11, "magnetic_order": "antiferromagnetic"}, "notes_on_the_results": {"notes": ["The conductivity isn't settled, since the fitted force constants miss the cubic forces by 25.2%, where the limit is 25%. That is a failure of the fit, which in a magnet or a metal can come of the electrons changing their state as the atoms move.", "The solution itself came to 4.80 W/(m K), as a mean over directions. That and the figures below may be far off, and count as no values. The force constants were fitted to the forces in 46 randomly displaced supercells, with Born charges found by perturbation theory with PBEsol+U, on the crystal as relaxed in that, with a U of 2.4 eV on V.", "By direction, the solution came to 4.48 W/(m K) along a, 4.68 along b and 5.28 along c.", "The forces are those of the antiferromagnetic state that was calculated, at 0 K. Its spins then have less symmetry than the crystal, so the fit averages the force constants over their domains, and misses the harmonic forces by 0.9%. Heat that the spins carry is left out, and so is their scattering of phonons. That scattering would lower the lattice's part, above all where the spins are disordered. In our test at 300 K, MnF₂, MnO and MnTe, and NiO and Fe₂O₃ with a U, came out at 0.7 to 1.4 times their measured conductivities, but Cr₂O₃ at 3.4 times.", "The heat capacity is 3.58 MJ/(m³ K). In displacements as large as classical thermal motion's, the cubic forces are 23% of the harmonic ones. The strongest bonds set that figure, which says little of a loosely held atom. Over all the modes, most of which carry little heat, the phonons' widths are on average 4.3% of their frequencies. Four-phonon collisions make 9% of the scattering of those that carry the heat.", "Half of the heat is carried by phonons below 84 cm⁻¹, and nine tenths below 250, in a spectrum that reaches 771. Half is carried by free paths of over 20 nm, in modes that hold 0.49% of the heat capacity. Half is carried by phonons that are faster than 4.0 km/s, and half by those that live longer than 4.1 ps. These medians follow whichever modes still carry the heat, so more scattering can raise them.", "By frequency, in steps of 50 cm⁻¹ from zero, the shares of the heat are 19, 42, 18, 6, 5, 3, 2 and 1%, with 4% above 400. By branch, counted from the lowest at each wavevector, the first 6 carry 27, 25, 24, 2, 2 and 1%, and the other 42 together 18%.", "These are the 8 modes with the largest shares of the heat on this mesh of 450 wavevectors, each with its number of equivalent wavevectors, its frequency, speed and lifetime, and their joint share: branch 3 at q = (0, 1/9, 0), ×2, 58 cm⁻¹, 7.9 km/s, 15 ps, 4.0%; branch 1 at q = (1/5, 0, 0), ×2, 26 cm⁻¹, 3.6 km/s, 65 ps, 3.6%; branch 2 at q = (0, 1/9, 0), ×2, 33 cm⁻¹, 4.4 km/s, 31 ps, 2.6%; branch 3 at q = (1/5, 1/9, 0), ×4, 83 cm⁻¹, 7.9 km/s, 4.5 ps, 2.2%; branch 3 at q = (0, 0, 1/5), ×2, 83 cm⁻¹, 7.9 km/s, 6.0 ps, 2.2%; branch 3 at q = (1/5, 0, 0), ×2, 61 cm⁻¹, 8.5 km/s, 7.0 ps, 2.1%; branch 3 at q = (0, 1/9, 1/5), ×4, 100 cm⁻¹, 7.5 km/s, 4.1 ps, 2.1%; branch 1 at q = (1/5, 1/9, −1/5), ×4, 50 cm⁻¹, 3.9 km/s, 15 ps, 2.0%. The modes nearest Γ also stand for the longer waves that the mesh misses, so their shares, and those of the lowest frequencies, depend on the mesh.", "It would be 8% higher without four-phonon scattering, the same with one isotope of each element, and the same by relaxation times. Tunnelling between modes gives 18% of it, or 0.88 W/(m K), which is left out of the shares of the heat above. Our own correction for the longest sound waves, which phono3py's mesh samples poorly, gives 14% of the conductivity. In grains of 100 nm, whose walls scatter every phonon, it is 3.83 W/(m K), or 80% as much. Of the heat in those grains, tunnelling aside, half is carried below 100 cm⁻¹ and nine tenths below 284, and the lowest three branches carry 70%. With the bulk crystal's tunnelling, the conductivity within such a grain is 3.48 W/(m K) along a, 3.66 along b and 4.41 along c. Tunnelling isn't calculated again for the mean values without four-phonon scattering, with one isotope of each element and in grains, but is held at 0.88 W/(m K).", "By the fitted force constants, the lowest optical mode at Γ is 157 cm⁻¹, moving the atoms mostly along a, with 86% of its kinetic energy on Ti and 14% on O; and the lowest mode of the waves that double the cell, at the zone-boundary point q = (1, 0, 0), is 90 cm⁻¹, moving the atoms mostly along c, with 56% of its kinetic energy on Ti, 23% on V and 22% on O (12% on O2).", "At 600 K its phonons are strongly damped. Heat then also shifts their frequencies, which is left out, and can change the value by a third or more.", "A separate calculation of its harmonic spectrum, by frozen waves, found no imaginary mode at its own wavevectors."]}, "run_times": {"this_property": ["Drawing of randomly displaced supercells: 3 s on 4 vCPUs (Intel Xeon).", "r²SCAN+U single point, 50 runs (spin-polarised): from 43 s (96 atoms, 2×2×2 k-mesh) to 6.2 min (160 atoms, 12 k-points) on 16 vCPUs (AMD EPYC), summing to 1.9 h.", "PBEsol+U single point, 4 runs (32 atoms, spin-polarised): from 12 s (36 k-points) to 34 s (144 k-points) on 16 vCPUs (AMD EPYC), summing to 85 s.", "PBEsol+U search for the lowest filling of the orbitals (32 atoms, 8 k-points, spin-polarised, light settings): 11 s on 4 vCPUs (AMD EPYC).", "PBEsol+U relaxation (32 atoms, 60 k-points, spin-polarised, 6 steps): 36 s on 16 vCPUs (AMD EPYC).", "PBEsol+U single point with band energies, 3 runs (32 atoms, 120 k-points, spin-polarised): from 30 s (bands at 45 k-points) to 83 s (bands at 216 k-points) on 16 vCPUs (AMD EPYC), summing to 2.4 min.", "PBEsol+U DFPT permittivity and Born charges with their ground state (32 atoms, 120 k-points, spin-polarised): 67 min on 32 vCPUs (Intel Xeon).", "phono3py and FourPhonon, phonon Boltzmann transport with three-phonon scattering and randomly sampled four-phonon processes, after a fit of force constants to given forces (16 atoms, 450 three-phonon q-points): 6.4 min on 16 vCPUs (AMD EPYC).", "Together these used 69 vCPU-hours."]}}